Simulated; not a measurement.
{"property": "formation energy and charge levels of a defect in a 2D semiconductor or insulator", "host": "monolayer WSSe (Janus 2H)", "formula": "WSSe", "defect": "an adatom of Pd on the Se face", "symbol": "Pd_ad", "series": ["Adatoms on the Se face, in monolayer WSSe, with what is put in changing", "Monolayers with Pd as an adatom, with the host changing"], "method": "Plane-wave PAW DFT in our DFT code, on a free-standing monolayer that repeats only in its plane, with no symmetry and no vibrations. r²SCAN+rVV10 made 91 rough relaxations in a cell of 48 sites at one k-point, from different sites, remade bonds, random moves and net spins, and from the lowest neutral shapes among 120 relaxations in a learned potential. The search had no starts from the learned potential PET-MAD. In 3,051 other cases its starts gave a neutral form over 0.1 eV (4% of a typical gap) below the other first starts' in 1.0%, and such a form of another defect in 2.4%. That test covered only neutral states. r²SCAN+rVV10 relaxed the lowest few at each charge in the main cell of 108 sites at Γ, and HSE06, which has no dispersion here, relaxed the lowest few of those, and each charge's shape at the next. r²SCAN+rVV10 also tried HSE06's lowest. rev-vdW-DF2 relaxed only r²SCAN+rVV10's lowest, or failing that HSE06's. Each of these three functionals has its own lattice, which is held. Forces were brought under 0.025 eV/Å. The charges from −2 to +2 were tried. The screened hybrid is a single point on HSE06's structure. It is r²SCAN with a share of exact exchange that follows the sheet's calculated screening, from 7% at short range to 100% at long range. Spin–orbit coupling is only in the values that name it, which are single points with any moment along the normal. Each listed charge's lowest state in the main cell was tested by our DFT code's search for lower electronic states. A charged cell is corrected to a lone defect by our own form of the dielectric-slab correction (after Komsa and others, Phys. Rev. X 4, 031044), with r²SCAN+rVV10's static polarisabilities and the far atoms' potentials.", "lab_check_and_known_error": "This kind missed its lab check for levels, sites and ionisation energies, and passed it for the type of doping. The levels were measured by tunnelling in Mo and W dichalcogenides on substrates, while these sheets are free, and are themselves uncertain by 0.1 to 0.35 eV. With spin–orbit shifts added, HSE06's one-electron levels missed 21 measured depths by 0.30 eV on average (14% of the gap, against a mark of 10%), mostly by being shallower, and ordered 87% of clearly different pairs rightly. Its charge transition levels missed 12 by 0.29 eV (15%), the screened hybrid's by 0.27 (14%), and both ordered only 55% rightly. HSE06 had the measured type of doping in 24 of 26 cases, and the site, shape or spin in 10 of 14, some of them measured on thicker crystals, and two hosts' ionisation energies missed by 3% on average. Before doubtful measurements were set aside those were 25 of 29, 10 of 15 and, for three hosts, 6%. No formation energy was checked against a measurement. In r²SCAN+rVV10, and mostly in Mo and W dichalcogenides, a cell about twice as large moved formation energies and levels by 0.02 eV on average (under 1% of the mean energy or gap), though a shallow carrier's can move by 0.2. In that functional VASP repeated 49 formation energies to 0.02 eV on average (0.7% of their mean size), and 99 levels to under 0.01 eV (0.3% of the gap). In 59 cases from across this kind, a search with three times the starts found an HSE06 state that was over 0.1 eV lower (4% of a typical gap) at 10 of 195 charges, by up to 0.85 eV, though at none in a Mo or W dichalcogenide.", "definitions": "A defect counts as named while its guests stay near their sites and no other atom leaves its own by most of a bond. Other defects of the same atoms, such as swaps, weren't searched in full. Charge transition levels are thermodynamic, between the lowest shapes and spins found at each charge, and include the weakly screened energy of charging a sheet in vacuum. Of the band gaps, only the screened hybrid's and G₀W₀'s have that energy too, so a level just beyond another method's edge (a negative depth) can be inside a free sheet's gap. The screened hybrid's depths can be a few tenths of an eV too large, as its gap is mostly wider than G₀W₀'s and lacks spin–orbit coupling. A substrate or a dielectric would narrow the gap, and make donors and acceptors shallower. A carrier spreads over the cell if its mean weight on the outer half of the atoms is over 60% of that on all. A charge that is only such a carrier isn't counted, and a method that doesn't hold a charge has no value for its levels. A defect that is positive at mid-gap acts as a donor, and one that is negative as an acceptor, while a neutral one may still be a deep trap. There two charges are given where a level lies within 0.1 eV, and a neutral defect's spread carrier counts as given up. The screening length is 2π times the in-plane polarisability. One-electron levels are Kohn–Sham eigenvalues above that method's valence band, aligned by the far atoms with no charge correction. They're among the ten bands on either side of the last filled one, less those that spread over the cell. Without spin or spin–orbit coupling each holds two electrons. HSE06's solid reservoirs have r²SCAN+rVV10's cells, which are scaled to its own minimum unless they hold layers, chains or molecules. In a limit that is rich in one of the host's elements, the monolayer sets the other's, and no further compound is considered. A method in which the monolayer is unstable against its elements has no such limits. Heights count from the bent sheet, and nearest atoms are in Å from the defect's middle, with z along the normal. Moments are Hirshfeld's. A small v is a vacancy.", "notes": ["HSE06 suits metals poorly, so its formation energies that rest on metallic Pd are less sure, though the levels don't rest on that. In HSE06, r²SCAN+rVV10 and rev-vdW-DF2 that metal has a cohesion of about 3.0, 4.4 and 4.0 eV an atom.", "Pd_ad(+1) is counted, in r²SCAN+rVV10 and the runs that start from it, with another shape. There: One Pd lies 1.43 Å beyond the sheet's outer plane of atoms, in line with a site of W along the normal, with 3 Se at 2.42 and 2.44 (×2) Å and 1 W at 3.05 Å.", "Pd_ad(-1) is counted, in r²SCAN+rVV10 and the runs that start from it, with another shape. There: One Pd lies 1.52 Å beyond the sheet's outer plane of atoms, in line with a site of W along the normal, with 3 Se at 2.44 Å and 1 W at 3.16 Å.", "At the charge +2, HSE06 didn't hold a further hole at the defect.", "In r²SCAN+rVV10 the level to the charge -2 lies well inside the conduction band, and isn't listed.", "In the screened hybrid the charge +1 is stable over less than 0.15 eV, which is within the method's error."], "host_values": {"vacuum": "Energies count from the mean of the two faces' vacuum levels. In HSE06 that of the S face, at positive z, lies 0.74 eV above the Se face's.", "lattice_constants_Å": {"HSE06": [3.222], "r²SCAN+rVV10": [3.234], "rev-vdW-DF2": [3.238]}, "bonds_in_HSE06_Å": {"W–S": [2.41], "W–Se": [2.52]}, "band_gap_eV": {"HSE06": 2.24, "screened hybrid": 2.76, "r²SCAN+rVV10": 1.85, "rev-vdW-DF2": 1.74, "r²SCAN+rVV10 with spin–orbit coupling": 1.58, "G₀W₀ from r²SCAN, on HSE06's structure": 2.54}, "valence_band_from_the_vacuum_eV": {"HSE06": -5.82, "screened hybrid": -6.12, "r²SCAN+rVV10": -5.67, "rev-vdW-DF2": -5.64, "r²SCAN+rVV10 with spin–orbit coupling": -5.43}, "static_screening_length_in_r²SCAN+rVV10_Å": 41.2, "formation_energy_eV_per_formula_unit": {"HSE06": -2.31, "r²SCAN+rVV10": -2.05, "rev-vdW-DF2": -1.95}}, "formation_energy_when_neutral_eV": {"from fcc Pd": {"HSE06": 1.71, "r²SCAN+rVV10": 2.3, "rev-vdW-DF2": 2.18}}, "energy_released_as_the_free_neutral_atom_joins_the_sheet_eV": {"HSE06": 1.24, "r²SCAN+rVV10": 2.13, "rev-vdW-DF2": 1.85}, "charge_with_the_Fermi_level_at_mid_gap": {"HSE06": "0", "screened hybrid": "0", "r²SCAN+rVV10": "0", "rev-vdW-DF2": "0"}, "charges_stable_within_the_gap": {"HSE06": [0], "screened hybrid": [1, 0]}, "charge_transition_levels": [{"transition": "(+1/0)", "caution": "Some of these results are doubtful; see the notes after them.", "from_the_vacuum_eV": {"HSE06": -6.06, "screened hybrid": -6.09, "r²SCAN+rVV10": -5.95}, "above_the_valence_band_eV": {"HSE06": -0.25, "screened hybrid": 0.02, "r²SCAN+rVV10": -0.28}, "below_the_conduction_band_eV": {"HSE06": 2.49, "screened hybrid": 2.74, "r²SCAN+rVV10": 2.13}, "notes_on_the_results": {"caution": ["At the charge +1, r²SCAN+rVV10 has another shape or spin than HSE06, and rev-vdW-DF2 starts from that."]}}, {"transition": "(0/-1)", "caution": "Some of these results are doubtful; see the notes after them.", "from_the_vacuum_eV": {"HSE06": -3.28, "screened hybrid": -3.33, "r²SCAN+rVV10": -3.43, "rev-vdW-DF2": -3.65, "r²SCAN+rVV10 with spin–orbit coupling": -3.47}, "above_the_valence_band_eV": {"HSE06": 2.54, "screened hybrid": 2.79, "r²SCAN+rVV10": 2.23, "rev-vdW-DF2": 1.99, "r²SCAN+rVV10 with spin–orbit coupling": 1.95}, "below_the_conduction_band_eV": {"HSE06": -0.3, "screened hybrid": -0.02, "r²SCAN+rVV10": -0.38, "rev-vdW-DF2": -0.25, "r²SCAN+rVV10 with spin–orbit coupling": -0.37}, "notes_on_the_results": {"caution": ["At the charge -1, r²SCAN+rVV10 has another shape or spin than HSE06, and rev-vdW-DF2 starts from that."]}}], "agreement_of_the_methods": "HSE06, r²SCAN+rVV10 and rev-vdW-DF2 agree on the sign of the formation energy from the elements, and span 0.59 eV, or 26% of the largest. HSE06, screened hybrid, r²SCAN+rVV10 and rev-vdW-DF2 agree on its charge at mid-gap. From the vacuum, the 3 functionals' (+1/0) levels span 0.14 eV, or 6% of HSE06's gap. From the vacuum, the 4 functionals' (0/-1) levels span 0.37 eV, or 17% of HSE06's gap.", "states": [{"charge": 1, "method": "HSE06", "net_spin_μB": 1, "structure": "One Pd lies 1.76 Å beyond the sheet's outer plane of atoms, in line with a site of W along the normal, with 3 Se at 2.50 (×2) and 2.78 Å and 1 W at 3.47 Å.", "largest_moments_μB": ["Pd 0.56", "W 0.06", "Se 0.05", "Se 0.05"], "Bader_charges_e": ["Pd +0.30"], "one_electron_levels_in_the_gap_eV": {"HSE06": ["1.87: up, empty, 37% on W, 31% on Pd, 22% on Se, 10% on S", "0.30: down, empty, 50% on Pd, 28% on W, 16% on Se, 7% on S", "1.94: down, empty, 40% on W, 27% on Pd, 23% on Se, 11% on S"]}, "charge_correction_eV": 0.85, "nearest_atoms": ["Pd 0.00 0.00 -3.38", "Se 1.63 -0.71 -1.62", "Se -1.63 -0.71 -1.62", "Se 0.00 2.14 -1.61", "W 0.00 0.25 0.08"]}, {"charge": 0, "method": "HSE06", "net_spin_μB": 0, "structure": "One Pd lies 1.49 Å beyond the sheet's outer plane of atoms, in line with a site of W along the normal, with 3 Se at 2.45 Å and 1 W at 3.10 Å.", "Bader_charges_e": ["Pd +0.01"], "one_electron_levels_in_the_gap_eV": {"HSE06": [], "r²SCAN+rVV10 with spin–orbit coupling": []}, "nearest_atoms": ["Pd 0.00 0.00 -3.15", "Se 1.71 -0.99 -1.69", "Se -1.71 -0.99 -1.69", "Se 0.00 1.97 -1.69", "W 0.00 0.00 -0.04"], "next_states_found": [{"higher_by_eV": {"HSE06": 0.08}, "net_spin_μB": 0, "structure": "One Pd lies 1.83 Å beyond the sheet's outer plane of atoms, in a hollow, with 3 Se at 2.60 Å."}]}, {"charge": -1, "method": "HSE06", "net_spin_μB": 1, "structure": "One Pd lies 1.87 Å beyond the sheet's outer plane of atoms, in a hollow, with 3 Se at 2.59 Å.", "largest_moments_μB": ["Pd 0.16", "W 0.10", "W 0.10", "W 0.10", "W 0.05", "W 0.05", "W 0.05"], "Bader_charges_e": ["Pd -0.15"], "one_electron_levels_in_the_gap_eV": {"HSE06": ["0.15 (×2): up, filled, 63% on Pd, 17% on W, 15% on Se, 5% on S", "1.94: up, filled, 43% on W, 26% on Se, 18% on Pd, 13% on S", "0.19 (×2): down, filled, 63% on Pd, 17% on W, 15% on Se, 5% on S"], "r²SCAN+rVV10 with spin–orbit coupling": ["0.02: filled", "0.10 (×2): filled", "1.52: filled"]}, "charge_correction_eV": 0.78, "nearest_atoms": ["Pd 0.00 0.00 -3.50", "Se 0.00 -1.83 -1.67", "Se -1.59 0.92 -1.67", "Se 1.59 0.92 -1.67", "W -1.60 -0.92 0.06", "W 1.60 -0.92 0.06", "W 0.00 1.85 0.06"], "next_states_found": [{"higher_by_eV": {"HSE06": 0.01}, "net_spin_μB": 1, "structure": "One Pd lies 1.63 Å beyond the sheet's outer plane of atoms, in line with a site of W along the normal, with 3 Se at 2.50 Å and 1 W at 3.30 Å."}]}], "lowest_neutral_shapes_of_the_search": [{"method": "r²SCAN+rVV10, roughly, in the small cell", "above_the_lowest_eV": 0.0, "net_spin_μB": 0, "structure": "One Pd lies 1.39 Å beyond the sheet's outer plane of atoms, in line with a site of W along the normal, with 3 Se at 2.42 Å and 1 W at 3.01 Å."}, {"method": "r²SCAN+rVV10, roughly, in the small cell", "above_the_lowest_eV": 0.17, "net_spin_μB": 0, "structure": "One Pd lies 1.74 Å beyond the sheet's outer plane of atoms, in a hollow, with 3 Se at 2.54 Å."}, {"method": "r²SCAN+rVV10, roughly, in the small cell", "above_the_lowest_eV": 0.23, "net_spin_μB": 0, "structure": "One Pd lies 1.82 Å beyond the sheet's outer plane of atoms, bridging two atoms, with 2 Se at 2.44 Å."}, {"method": "r²SCAN+rVV10, roughly, in the small cell", "above_the_lowest_eV": 0.42, "net_spin_μB": 0, "structure": "One Pd lies 2.25 Å beyond the sheet's outer plane of atoms, in line with a site of Se along the normal, with 1 Se at 2.28 Å."}], "run_times": ["r²SCAN+rVV10 single point in our DFT code (48 atoms): 16 s on 4 vCPUs (AMD EPYC).", "r²SCAN+rVV10 rough relaxations of the search, up to eight in turn, in our DFT code, 16 runs (49 atoms): 62 to 1,882 s each on 4 vCPUs (AMD EPYC 9755).", "relaxations with a learned potential, and not DFT (49 atoms): 5 s on one shared H100.", "r²SCAN+rVV10 single point in our DFT code, 5 runs (108 to 109 atoms): 33 to 173 s each on 16 vCPUs (AMD EPYC, AMD EPYC 9755).", "r²SCAN+rVV10 relaxation in our DFT code, 12 runs (109 atoms): 78 to 404 s each on 16 vCPUs (AMD EPYC 9755, Intel Xeon 6975P-C).", "HSE06 single point in our DFT code (108 atoms): 14 s on one H200.", "HSE06 relaxation in our DFT code, 9 runs (109 atoms): 14 to 36 s each on one H100.", "HSE06 search for a lower electronic state in our DFT code, 5 runs (109 atoms): 39 to 49 s each on one H100.", "r²SCAN+rVV10 search for a lower electronic state in our DFT code, 4 runs (109 atoms): 441 to 890 s each on 16 vCPUs (AMD EPYC 9755).", "screened hybrid single point in our DFT code (108 atoms): 34 s on one H200.", "screened hybrid single point with a search for a lower electronic state in our DFT code, 3 runs (109 atoms): 39 to 103 s each on one H100.", "rev-vdW-DF2 single point in our DFT code (108 atoms): 26 s on 16 vCPUs (AMD EPYC).", "rev-vdW-DF2 relaxation with a search for a lower electronic state in our DFT code, 3 runs (109 atoms): 110 to 380 s each on 16 vCPUs (AMD EPYC 9755).", "r²SCAN+rVV10 spin–orbit single point in our DFT code (108 atoms): 15 s on one H200.", "r²SCAN+rVV10 spin–orbit single point with a search for a lower electronic state in our DFT code, 3 runs (109 atoms): 20 to 49 s each on one H100."]}